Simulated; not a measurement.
{"formula": "Y4SeS3", "space_group": "P6_3/mmc", "property": "electric field gradients and quadrupole couplings", "method": {"name": "r²SCAN", "program": "dft", "known_error": "In our tests on 74 crystals, 83 quadrupole couplings of various elements lay typically 10% from the measured ones, and within 25% four times in five, though small ones can be far off."}, "notes": ["The gradients are for atoms at rest. Vzz is the tensor's principal value of largest size. A coupling is the size of eQVzz/h, for the isotope's tabulated quadrupole moment Q (Stone, IAEA, INDC(NDS)-0833, 2021). A site's number counts its element's sites in the structure's order."], "caution": "Some of these results are doubtful; see the notes after them.", "structure": {"cell": {"a": 3.913, "c": 26.396}, "sites": [["Y", "4e", 0, 0, 0.1785], ["Y", "4f", "1/3", "2/3", 0.0637], ["Se", "2c", "1/3", "2/3", 0.25], ["S", "2a", 0, 0, 0], ["S", "4f", "1/3", "2/3", 0.6211]], "relaxed_in": "r²SCAN", "starting_structure": "a calculated one from the Alexandria database"}, "values": {"sites": {"Y1": {"Vzz_1e21_V_per_m2": -1.43, "asymmetry": 0.0}, "Y2": {"Vzz_1e21_V_per_m2": -0.02}, "Se": {"Vzz_1e21_V_per_m2": 4.44, "asymmetry": 0.0}, "S1": {"Vzz_1e21_V_per_m2": -0.09, "asymmetry": 0.0, "Vzz_axis": "along c", "isotope": "33S", "quadrupole_coupling_size_MHz": 0.143, "highest_NQR_line_MHz": 0.071}, "S2": {"Vzz_1e21_V_per_m2": 0.18, "asymmetry": 0.0, "Vzz_axis": "along c", "isotope": "33S", "quadrupole_coupling_size_MHz": 0.301, "highest_NQR_line_MHz": 0.151}}}, "ground_state": {"method": "r²SCAN", "program": "dft", "energy_above_hull_meV_per_atom": 0, "magnetic_order": "none"}, "notes_on_the_results": {"notes": ["At S1, a coarser mesh of k-points changes the gradient by 41%.", "At S2, a coarser mesh of k-points changes the gradient by 11%.", "By Löwdin's projections, S1's p orbital along the axis of Vzz holds 1.59 electrons, and the two across it 1.60 each on average; S2's p orbital along the axis of Vzz holds 1.56 electrons, and the two across it 1.55 each on average. These counts move charge from anions to cations, so they compare only between sites with like neighbours, and to about 0.03 electron. In our tests an imbalance of under 0.2 electron followed the gradient poorly.", "At Y1, Y2 and Se, a coarser mesh of k-points may change the gradient by up to a quarter, or by 0.04 × 10²¹ V/m² where it is small.", "At Y2 the asymmetry comes out as 0.00. Only Vzz is given as a value, and it shows only that the gradient is near zero, since in a metal so small a one may be mostly the k-mesh's noise."]}, "run_times": {"this_property": ["r²SCAN single point with electric field gradients (16 atoms, 768 k-points): 12 s on 16 vCPUs (AMD EPYC).", "r²SCAN single point with electric field gradients (16 atoms, 338 k-points): 28 s on 4 vCPUs (AMD EPYC).", "r²SCAN single point (16 atoms, 338 k-points): 43 s on 4 vCPUs (AMD EPYC).", "Together these used 7.9 vCPU-minutes."]}}